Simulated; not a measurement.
{"material": "amorphous Ti₀.₈Nd₀.₂O₁.₉ on GaN", "family": "amorphous insulators on GaN and silicon carbide", "design": {"channel": "GaN", "host": "Ti", "guest": "Nd", "share": 0.2, "nitrogen": 0}, "what": "one cell of amorphous Ti₀.₈Nd₀.₂O₁.₉", "formula": "Nd8Ti32O76", "method": "Quenched from the melt with the learned potential PET-MAD, which also gave the vibrations, and relaxed with its cell in r²SCAN (our DFT code). The gap with vibrations is from one snapshot, so its difference from the gap at rest is noisy. A gap is at Γ. It passes over one filled level for every 20 anions, and up to as many empty ones that are spread over fewer than ten atoms. Our DFT code is version 0.2.0, and VASP is version 6.6.1, in our patched build r10. PET-MAD gives forces in two ways, as the gradient of its energy and by a quicker direct prediction, which needn't agree with it. This cell was quenched with the gradient, and the glasses in the method's own check against measurements with the direct forces. The optical permittivity is from r²SCAN in VASP.", "check_against_measurements": {"summary": "Barriers for holes were compared with 18 photoemission values from three groups, mostly of simple oxides on GaN. A change of insulator within one group's values was 0.63 eV off, against 1.03 eV for predicting no change, but among the metal oxides alone it was hardly better than predicting no change. Barriers for electrons failed the same check (1.6 eV off, no better than no change), and oxynitrides, the interface's own dipole and the other properties are unchecked.", "properties": {"barrier for holes": {"bar": "missed, with an error in a change of 0.63 eV, where 0.5 was allowed and predicting no change gives 1.03", "least_change_taken_as_resolved": "0.65 eV"}}, "failed": {"barrier for electrons": "an error in a change of 1.63 eV, against a bar of 0.50 and 1.60 for predicting no change"}}, "known_limit": "Against 12 measured cases on GaN and SiC, ten of this method's conduction edges were within about 0.8 eV, as often high as low. MgO's was about 3 eV too low, and that of an oxide of Al and Ti 1.5 eV too high. So a change in the barrier for electrons between insulators was no better than predicting none. Where our DFT code holds a lanthanide's 4f shell in the core, it uses pslibrary's PAW files with an added f projector. That projector was set by agreement with VASP, so a repeat in VASP isn't wholly independent.", "caveats": ["The learned potential treated Nd as La. DFT has Nd with its 4f shell in the core, so the edges leave out any 4f levels.", "By our own rule, a cell is partly crystallised if its cations' strongest Bragg peak is over half a perfect crystal's. Glassy ones have 0.15 to 0.4 of it, and some lie between.", "The hybrid's gaps of these glasses can miss those of real films by about 2 eV either way. Silica's is 9.9 eV against a measured 8.9 (Afanas'ev and Stesmans, 2000), and MgO's barriers on GaN are 2.3 eV for holes and 0.1 for electrons, against a measured 1.2 and 2.8 (Supardan and colleagues, 2019)."], "quench_ps": 13.8, "partly_crystallised": false, "density_g_cm3": 3.983, "optical_permittivity_zz": 4.476, "gap_ev": {"r2scan": 3.415, "hse06": 4.627, "dielectric_dependent_pbe0": 5.137, "dielectric_dependent_pbe0_with_vibrations": 4.796}, "cations": {"Nd": {"anions_around": 7.75, "median_bond_angstrom": 2.48}, "Ti": {"anions_around": 5.281, "median_bond_angstrom": 1.908}}, "largest_force_left_ev_angstrom": 0.044, "structure_from_learned_potential": {"lattice_angstrom": [[11.887, 0.0, 0.0], [0.0, 11.887, 0.0], [0.0, 0.0, 11.887]], "sites_fractional": [["O", 0.9823, 0.7214, 0.3371], ["O", 0.5869, 0.7236, 0.5846], ["O", 0.9343, 0.7413, 0.1189], ["O", 0.7885, 0.7827, 0.4689], ["O", 0.3248, 0.2332, 0.6099], ["O", 0.6272, 0.7276, 0.8322], ["O", 0.9022, 0.4779, 0.0027], ["Ti", 0.5344, 0.4902, 0.9889], ["O", 0.0438, 0.9376, 0.1142], ["O", 0.6514, 0.4792, 0.6327], ["O", 0.3608, 0.7125, 0.7], ["O", 0.3704, 0.4599, 0.0209], ["O", 0.9449, 0.1473, 0.6583], ["O", 0.1312, 0.5568, 0.3115], ["Ti", 0.7332, 0.7558, 0.6082], ["O", 0.0513, 0.8924, 0.4733], ["Ti", 0.9988, 0.419, 0.9004], ["Ti", 0.9785, 0.2763, 0.5424], ["O", 0.4978, 0.6391, 0.0387], ["O", 0.2215, 0.8047, 0.1748], ["O", 0.026, 0.3776, 0.432], ["Ti", 0.3805, 0.0108, 0.4656], ["Ti", 0.3349, 0.8955, 0.2387], ["Ti", 0.059, 0.8781, 0.8238], ["Ti", 0.5596, 0.116, 0.3214], ["O", 0.5245, 0.0992, 0.0474], ["Ti", 0.6674, 0.0007, 0.0845], ["O", 0.7077, 0.146, 0.9873], ["O", 0.0307, 0.1516, 0.4564], ["Nd", 0.4685, 0.568, 0.5516], ["Ti", 0.2665, 0.4853, 0.915], ["Ti", 0.5414, 0.4183, 0.298], ["O", 0.8251, 0.2471, 0.4885], ["O", 0.6931, 0.5165, 0.9913], ["O", 0.4191, 0.7676, 0.2613], ["O", 0.7708, 0.3147, 0.1374], ["Nd", 0.3187, 0.6177, 0.157], ["O", 0.6806, 0.1079, 0.2063], ["O", 0.012, 0.0374, 0.8966], ["O", 0.5195, 0.4935, 0.8393], ["Ti", 0.0109, 0.0272, 0.5482], ["O", 0.1444, 0.7666, 0.7456], ["Nd", 0.7326, 0.097, 0.6164], ["O", 0.5916, 0.5977, 0.3945], ["O", 0.8641, 0.9168, 0.2805], ["Nd", 0.8258, 0.653, 0.8936], ["O", 0.2483, 0.0297, 0.5578], ["O", 0.8108, 0.5405, 0.4868], ["O", 0.0591, 0.9673, 0.689], ["Ti", 0.429, 0.9831, 0.9812], ["Ti", 0.4678, 0.2678, 0.5388], ["Ti", 0.1017, 0.7997, 0.0791], ["Nd", 0.5124, 0.8792, 0.7107], ["O", 0.6517, 0.8911, 0.1911], ["O", 0.4423, 0.163, 0.4232], ["O", 0.5804, 0.9176, 0.979], ["O", 0.8788, 0.3926, 0.623], ["Ti", 0.7423, 0.387, 0.5271], ["O", 0.1635, 0.8418, 0.9423], ["O", 0.8758, 0.5274, 0.2296], ["Ti", 0.7357, 0.5622, 0.3466], ["Ti", 0.2868, 0.7604, 0.8252], ["O", 0.8712, 0.9983, 0.496], ["O", 0.0417, 0.5865, 0.5531], ["O", 0.2713, 0.6382, 0.9182], ["O", 0.3438, 0.9759, 0.1039], ["Ti", 0.7807, 0.4626, 0.1127], ["Nd", 0.8551, 0.1257, 0.3184], ["O", 0.252, 0.4701, 0.5255], ["O", 0.0998, 0.3183, 0.6372], ["O", 0.9392, 0.1404, 0.1438], ["O", 0.9933, 0.2704, 0.862], ["O", 0.4407, 0.3957, 0.653], ["Ti", 0.1165, 0.496, 0.4493], ["O", 0.4556, 0.063, 0.6196], ["Nd", 0.2115, 0.8313, 0.574], ["O", 0.2629, 0.4242, 0.777], ["Ti", 0.3148, 0.0736, 0.6971], ["O", 0.4749, 0.9851, 0.3129], ["O", 0.5503, 0.2673, 0.2482], ["Ti", 0.7942, 0.803, 0.1596], ["O", 0.9395, 0.8094, 0.8669], ["O", 0.4243, 0.0765, 0.8557], ["O", 0.7161, 0.7431, 0.0368], ["O", 0.713, 0.8945, 0.6539], ["O", 0.4269, 0.8728, 0.5118], ["Ti", 0.9155, 0.8448, 0.4015], ["O", 0.6971, 0.4001, 0.3841], ["O", 0.1939, 0.1461, 0.7743], ["Ti", 0.949, 0.0318, 0.0474], ["O", 0.6557, 0.4979, 0.2088], ["Ti", 0.2454, 0.3612, 0.642], ["O", 0.132, 0.4407, 0.9684], ["O", 0.6386, 0.0466, 0.7829], ["O", 0.6618, 0.0806, 0.4225], ["O", 0.5589, 0.3398, 0.0309], ["O", 0.1097, 0.6386, 0.1096], ["Ti", 0.5703, 0.3939, 0.732], ["Ti", 0.5837, 0.1387, 0.8824], ["Ti", 0.6399, 0.2386, 0.1043], ["Ti", 0.0043, 0.6208, 0.2249], ["O", 0.4205, 0.4876, 0.2542], ["Nd", 0.5858, 0.808, 0.3613], ["O", 0.8311, 0.6611, 0.6884], ["O", 0.2704, 0.945, 0.3668], ["O", 0.8133, 0.9503, 0.0574], ["O", 0.4781, 0.3874, 0.4447], ["O", 0.6183, 0.2717, 0.5862], ["O", 0.6079, 0.2703, 0.8109], ["Ti", 0.5728, 0.7559, 0.9653], ["Ti", 0.0442, 0.1463, 0.7872], ["O", 0.4149, 0.8301, 0.9069], ["O", 0.3036, 0.9246, 0.7377], ["Ti", 0.9181, 0.5437, 0.632], ["O", 0.9665, 0.5197, 0.7856], ["O", 0.744, 0.7059, 0.2694]]}, "structure_after_r2scan": {"lattice_angstrom": [[11.519, -0.151, -0.017], [-0.151, 11.888, 0.058], [-0.017, 0.058, 11.88]], "sites_fractional": [["O", 0.9783, 0.7178, 0.3484], ["O", 0.5775, 0.7293, 0.5838], ["O", 0.9361, 0.7413, 0.1342], ["O", 0.7792, 0.7852, 0.4688], ["O", 0.3125, 0.23, 0.6001], ["O", 0.6366, 0.7336, 0.8244], ["O", 0.8949, 0.4798, 0.9991], ["Ti", 0.5292, 0.4958, 0.989], ["O", 0.0561, 0.928, 0.1124], ["O", 0.6531, 0.4796, 0.6355], ["O", 0.3572, 0.7105, 0.6947], ["O", 0.3614, 0.4655, 0.0238], ["O", 0.9494, 0.1524, 0.6506], ["O", 0.1469, 0.5723, 0.3158], ["Ti", 0.7292, 0.7591, 0.6115], ["O", 0.0532, 0.8842, 0.489], ["Ti", 0.9844, 0.4121, 0.8956], ["Ti", 0.9858, 0.2805, 0.5316], ["O", 0.4928, 0.6467, 0.0324], ["O", 0.218, 0.7932, 0.1619], ["O", 0.0327, 0.3859, 0.4214], ["Ti", 0.3647, 0.0095, 0.4542], ["Ti", 0.3257, 0.8831, 0.2328], ["Ti", 0.0673, 0.8787, 0.8318], ["Ti", 0.5588, 0.1106, 0.3217], ["O", 0.523, 0.1027, 0.0442], ["Ti", 0.6719, 0.0062, 0.0861], ["O", 0.7145, 0.145, 0.9909], ["O", 0.0418, 0.1563, 0.4539], ["Nd", 0.4716, 0.5592, 0.5608], ["Ti", 0.257, 0.489, 0.915], ["Ti", 0.5308, 0.413, 0.3014], ["O", 0.8289, 0.2477, 0.4782], ["O", 0.6894, 0.5279, 0.9916], ["O", 0.4125, 0.759, 0.2647], ["O", 0.769, 0.3166, 0.1361], ["Nd", 0.3102, 0.6133, 0.1595], ["O", 0.6829, 0.1099, 0.209], ["O", 0.0123, 0.0341, 0.9034], ["O", 0.5168, 0.4924, 0.8379], ["Ti", 0.0293, 0.0291, 0.55], ["O", 0.138, 0.7695, 0.7441], ["Nd", 0.7449, 0.0962, 0.6097], ["O", 0.5825, 0.5957, 0.4], ["O", 0.8708, 0.917, 0.2828], ["Nd", 0.8271, 0.6483, 0.8902], ["O", 0.2322, 0.0258, 0.5541], ["O", 0.8121, 0.5466, 0.4891], ["O", 0.0464, 0.9756, 0.7014], ["Ti", 0.4278, 0.9826, 0.9761], ["Ti", 0.4666, 0.2518, 0.544], ["Ti", 0.0888, 0.7882, 0.0597], ["Nd", 0.5119, 0.8851, 0.7036], ["O", 0.6515, 0.8924, 0.1957], ["O", 0.4341, 0.1571, 0.4179], ["O", 0.5825, 0.9213, 0.9817], ["O", 0.8801, 0.3926, 0.6164], ["Ti", 0.7416, 0.3805, 0.5274], ["O", 0.1846, 0.86, 0.9338], ["O", 0.8732, 0.5279, 0.2331], ["Ti", 0.7308, 0.5629, 0.3504], ["Ti", 0.2867, 0.7604, 0.8223], ["O", 0.8819, 0.0003, 0.492], ["O", 0.0509, 0.591, 0.5538], ["O", 0.2596, 0.6432, 0.9201], ["O", 0.3461, 0.9672, 0.101], ["Ti", 0.7754, 0.4648, 0.1155], ["Nd", 0.8607, 0.1173, 0.323], ["O", 0.2691, 0.4828, 0.5284], ["O", 0.1027, 0.336, 0.6302], ["O", 0.9574, 0.1375, 0.1553], ["O", 0.9765, 0.2635, 0.8569], ["O", 0.4416, 0.3794, 0.659], ["Ti", 0.1279, 0.5029, 0.45], ["O", 0.4552, 0.0765, 0.6172], ["Nd", 0.2199, 0.8209, 0.573], ["O", 0.267, 0.435, 0.7757], ["Ti", 0.3118, 0.0765, 0.695], ["O", 0.4703, 0.9797, 0.312], ["O", 0.5445, 0.2621, 0.2473], ["Ti", 0.7891, 0.8064, 0.1642], ["O", 0.9733, 0.7883, 0.9164], ["O", 0.4249, 0.0788, 0.8501], ["O", 0.7221, 0.7485, 0.0324], ["O", 0.7144, 0.9003, 0.6482], ["O", 0.4199, 0.8785, 0.5135], ["Ti", 0.9165, 0.8445, 0.4078], ["O", 0.6971, 0.4033, 0.3831], ["O", 0.1922, 0.1514, 0.7731], ["Ti", 0.9618, 0.0309, 0.0574], ["O", 0.6458, 0.4979, 0.2092], ["Ti", 0.2539, 0.3681, 0.6417], ["O", 0.1222, 0.4304, 0.9643], ["O", 0.6447, 0.0487, 0.777], ["O", 0.6619, 0.0757, 0.4256], ["O", 0.5536, 0.3449, 0.0328], ["O", 0.103, 0.6292, 0.1044], ["Ti", 0.5752, 0.391, 0.7382], ["Ti", 0.5931, 0.1375, 0.8797], ["Ti", 0.6308, 0.2402, 0.1053], ["Ti", 0.0039, 0.6248, 0.2302], ["O", 0.4064, 0.4793, 0.2604], ["Nd", 0.5794, 0.8044, 0.3646], ["O", 0.8389, 0.6706, 0.6884], ["O", 0.2575, 0.9348, 0.3611], ["O", 0.8186, 0.9525, 0.0615], ["O", 0.4791, 0.3752, 0.4507], ["O", 0.6273, 0.2668, 0.5912], ["O", 0.6263, 0.2744, 0.8194], ["Ti", 0.5773, 0.76, 0.958], ["Ti", 0.0379, 0.1404, 0.7884], ["O", 0.423, 0.8333, 0.8923], ["O", 0.303, 0.925, 0.7287], ["Ti", 0.9175, 0.5482, 0.6256], ["O", 0.9582, 0.5164, 0.7832], ["O", 0.7349, 0.7053, 0.27]]}, "run_times": ["r²SCAN and HSE06 on the channel's crystal in our DFT code (4 atoms): 11 s on 16 vCPUs (Intel Xeon).", "melt and quench of the insulator on the channel with PET-MAD, 10 runs (293 atoms): 988 to 1,853 s each on 16 vCPUs (AMD EPYC, Intel Xeon).", "r²SCAN relaxation of the stack in our DFT code, 10 runs (383 atoms): 652 to 1,441 s each on 16 vCPUs (AMD EPYC, Intel Xeon).", "melt, quench and vibrations of the glass with PET-MAD, on its energy's gradient, 6 runs (116 atoms): 3,270 to 3,485 s each on 4 vCPUs (AMD EPYC).", "r²SCAN relaxation of the glass in our DFT code, 6 runs (116 atoms): 175 to 533 s each on 16 vCPUs (AMD EPYC).", "levels of the glass in our DFT code, once with HSE06 and twice with dielectric-dependent PBE0, 6 runs (116 atoms): 353 to 684 s each on 16 vCPUs (AMD EPYC, Intel Xeon)."]}